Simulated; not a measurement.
{"formula": "Sc6Ru7Al16", "space_group": "Fm-3m", "property": "surface energy and work function", "of": {"face": "(1 1 0)", "terminations": ["half a plane of Al, with 2 Sc at 0.36 Å beneath it as cut", "half a plane of Al, with Sc2Ru3Al8 at 1.48 Å beneath it as cut"]}, "method": {"name": "r²SCAN on a slab", "program": "dft", "known_error": "In our r²SCAN tests, work functions were 0.2 eV too low on average and up to 0.7 (37 faces of 16 crystals), and five elements' mean surface energies within 21% of measurement; compounds' are untested."}, "notes": ["The surface stress is rough: in our test on one face of a metal, it went from 0.8 to 1.9 N/m with the mesh and the thickness.", "The cut leaves half of one plane on each side, and a face that ends in a whole plane can have very different values.", "The cut breaks 14.0 Ru–Al (2.51 to 2.70 Å), 14.0 Sc–Al (2.93 to 2.95 Å), 13.1 Al–Al (2.75 to 2.97 Å), 7.5 Sc–Ru (3.12 Å) and 5.6 Sc–Sc (3.67 Å) bonds per nm², for the two new faces together.", "The slab's two sides differ, so its energy and stress are their means, and any pair of numbers is in the order of the terminations.", "The slab is bare and stoichiometric. A learned potential (PET-OMat) chose its cut and starting positions, from which r²SCAN relaxed it, with its middle held. A reconstruction may have been missed, and no other thickness was tried."], "structure": {"cell": {"a": 12.315}, "sites": [["Sc", "24e", 0.289, 0, 0], ["Ru", "4a", 0, 0, 0], ["Ru", "24d", 0, 0.25, 0.25], ["Al", "32f", 0.1205, 0.1205, 0.1205], ["Al", "32f", 0.3351, 0.3351, 0.3351]], "relaxed_in": "r²SCAN", "starting_structure": "a calculated one from the Materials Project", "slab": {"atoms": 87, "thickness_A": 13.1, "surface_cell": {"a": 8.71, "b": 12.31, "gamma": 90.0}}}, "values": {"mean_surface_energy_J_per_m2": 1.88, "work_function_eV": [4.1, 4.31], "mean_tensile_surface_stress_averaged_over_directions_N_per_m": 1.7, "outer_atoms_move_out_from_slab_middle_A": [{"Al": 0.08}, {"Al": -0.21}]}, "ground_state": {"method": "r²SCAN", "program": "dft", "energy_above_hull_meV_per_atom": 11, "magnetic_order": "none"}, "notes_on_the_results": {"notes": ["Another cut of this face gives 1.8 J/m², as the mean of its two sides."]}, "run_times": {"this_property": ["The learned potential PET-OMat, first guess at the structure, which DFT may not use (29 atoms): 8 s on 4 vCPUs (AMD EPYC).", "The learned potential PET-OMat, screening and relaxations of candidate slabs, 4 runs: from 73 s (at most 112 atoms, 1 face) to 3.3 min (at most 200 atoms, 4 faces) on 16 vCPUs (AMD EPYC), summing to 8.5 min.", "r²SCAN relaxation in a fixed cell, 4 runs (cell with vacuum): from 41 s (58 atoms, 25 k-points, 6 steps) to 89 s (87 atoms, 15 k-points, 6 steps) on 16 vCPUs (AMD EPYC), summing to 3.9 min.", "r²SCAN single point, 4 runs (cell with vacuum): from 34 s (58 atoms, 49 k-points) to 98 s (87 atoms, 35 k-points) on 16 vCPUs (AMD EPYC), summing to 3.7 min.", "r²SCAN single point, 3 runs (29 atoms): from 1.9 min (539 k-points) to 3.6 min (525 k-points) on 4 vCPUs, summing to 8.3 min.", "r²SCAN relaxation in a fixed cell, 2 runs (cell with vacuum, 5 steps): 48 s (58 atoms, 25 k-points) and 2.3 min (87 atoms, 15 k-points) on 16 vCPUs (AMD EPYC).", "r²SCAN single point, 2 runs (cell with vacuum): 42 s (58 atoms, 49 k-points) and 3.0 min (87 atoms, 35 k-points) on 16 vCPUs (AMD EPYC).", "Together these used 6.7 vCPU-hours.", "These runs were for 6 cuts of its faces together."]}}